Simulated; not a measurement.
{"material": "amorphous Al₇₉Nb₂₁ oxide", "nominal_atomic_percent": {"Al": 29.15, "Nb": 7.75, "O": 63.1}, "how_its_cells_were_made": "The learned potential PET-MAD-S 1.6 cooled 6 melts of about 103 atoms (starting temperature 2800 to 3400 K) at 61 to 74 K/ps, with its pressure corrected to DFT's, to 45% of their starting temperature, and then to 300 K in a few ps. VASP, in r²SCAN+rVV10 without spin, then relaxed each glass's atoms and volume at 0 K. Springs kept the hot anions from pairing. So fast a quench leaves more disorder than a real glass has, and the composition may really crystallise or unmix.", "cell": "Number 5 of 6. One cell's values scatter about the glass's.", "atoms_in_the_cell": {"Al": 30, "Nb": 8, "O": 65}, "structure": {"method": "A learned potential's quench, last relaxed in r²SCAN+rVV10 by our DFT code.", "cubic_cell_side_angstrom": 10.438, "positions_angstrom": {"Al": [[8.83, 2.25, 0.28], [8.43, 9.78, 9.59], [3.47, 7.01, 7.27], [3.3, 4.58, 9.65], [2.73, 2.41, 4.17], [5.46, 6.5, 9.63], [4.07, 3.92, 6.63], [8.01, 2.74, 3.13], [0.37, 1.33, 2.75], [0.62, 5.93, 0.22], [8.38, 5.02, 8.98], [9.75, 5.99, 5.98], [7.19, 5.25, 3.75], [8.77, 8.19, 7.29], [1.57, 3.28, 1.5], [10.4, 8.51, 1.56], [10.11, 5.38, 2.83], [5.36, 2.35, 4.23], [3.91, 1.83, 1.29], [6.79, 2.75, 7.12], [2.53, 8.13, 9.82], [2.63, 1.03, 8.96], [6.14, 8.89, 7.24], [0.65, 0.85, 0.21], [6.1, 3.3, 10.06], [4.38, 7.28, 4.59], [0.83, 9.34, 8.07], [6.52, 0.69, 1.57], [1.8, 5.25, 5.27], [5.51, 0.6, 9.27]], "Nb": [[7.01, 9.74, 4.34], [0.94, 3.62, 8.02], [9.77, 1.31, 5.7], [7.93, 6.92, 0.92], [4.86, 8.62, 1.91], [3.92, 10.19, 6.19], [0.66, 9.11, 4.86], [6.63, 6.08, 6.57]], "O": [[9.37, 5.84, 10.3], [6.06, 2.16, 8.61], [8.19, 1.91, 6.48], [6.09, 7.24, 8.08], [3.84, 1.17, 4.91], [1.11, 7.63, 0.36], [6.81, 0.05, 10.31], [3.99, 1.15, 9.96], [1.6, 10.08, 9.53], [5.92, 7.69, 0.53], [2.48, 9.19, 5.36], [9.4, 1.97, 3.92], [9.8, 8.7, 8.65], [8.68, 4.39, 2.85], [3.08, 3.55, 0.64], [3.09, 3.65, 8.06], [8.0, 1.7, 1.72], [7.02, 9.5, 2.44], [8.91, 9.9, 4.79], [7.3, 8.01, 6.03], [0.87, 0.55, 4.31], [7.02, 6.43, 2.47], [4.88, 9.88, 8.1], [5.07, 4.7, 9.81], [7.12, 4.44, 7.58], [8.66, 6.35, 7.54], [2.18, 8.16, 7.99], [1.53, 5.02, 9.46], [10.1, 7.79, 6.01], [3.65, 6.68, 9.23], [5.95, 10.31, 5.95], [9.68, 3.89, 8.46], [5.35, 8.73, 4.04], [2.08, 1.38, 1.38], [0.32, 5.6, 4.42], [0.92, 4.96, 1.66], [5.67, 2.28, 0.96], [3.59, 8.77, 0.59], [1.26, 2.11, 9.23], [7.84, 3.53, 10.08], [0.54, 2.54, 6.41], [5.4, 2.93, 6.02], [5.77, 6.05, 4.81], [4.55, 8.16, 6.35], [9.4, 0.83, 9.8], [2.87, 3.82, 5.3], [2.81, 0.75, 7.28], [0.07, 10.31, 1.64], [9.58, 6.93, 2.12], [4.79, 0.16, 1.94], [0.76, 8.41, 3.22], [10.39, 2.45, 1.1], [7.15, 5.98, 9.89], [0.82, 5.22, 6.77], [4.67, 5.52, 7.03], [8.74, 8.62, 0.54], [1.33, 2.86, 3.26], [4.05, 2.62, 3.03], [2.91, 6.56, 5.51], [6.56, 3.59, 3.75], [6.64, 1.15, 3.82], [7.63, 9.43, 8.03], [3.88, 7.3, 2.85], [8.16, 5.53, 5.25], [0.22, 10.29, 6.7]]}}, "density": {"method": "The volume that VASP's r²SCAN+rVV10 gave after the learned potential's quench.", "known_error": "It was 4% from the measured density (root mean square) in 45 oxide glasses and dense films.", "g_per_cm3": 3.79}, "thermal_conductivity": {"method": "Calculated by the harmonic theory of Allen and Feldman, in r²SCAN+rVV10 without spin, by our plane-wave PAW DFT code. That relaxed the cell's atoms again at its volume, to 0.003 eV/Å, and found its force constants by perturbation theory, at 500 eV and Γ. They were interpolated to 4×4×4 wavevectors, with the long-ranged forces of the Born charges. A mode's diffusivity sums its couplings to the others by the heat flux, and we gave that sum's delta function a Gaussian's standard deviation of 1.4 meV, which is four spacings of the lower half of the modes. The modes have Bose–Einstein statistics, and the structure is frozen at every temperature. Anharmonicity, the long free paths of sound waves, any electrons' heat and a film's interfaces are left out.", "known_error": "It usually reads low, and it failed its check on films. For about 55 bulk oxide glasses at room temperature, it gave a median 0.8 of the measured value, and 0.65 to 1.1 for eight in ten. About a quarter of those were measured as diffusivities, which we multiplied by our own heat capacities. For 19 oxide and nitride films the median was 0.8 too, but that range was 0.5 to 1.6, and it predicted the changes between one laboratory's films no better than assuming none. In–Zn and In–Ga–Zn oxides read 0.45 to 0.75, and no oxide of Hf or Zr could be checked. Other temperatures are nearly unchecked, and the cold values can be much lower still, as Si₃N₄'s was at 100 K.", "at_300_k_w_per_m_k": 1.28, "along_x_y_and_z_at_300_k_w_per_m_k": [1.43, 1.16, 1.23], "by_temperature_w_per_m_k": {"100 K": 0.494, "150 K": 0.776, "200 K": 0.995, "250 K": 1.16, "300 K": 1.28, "400 K": 1.43, "500 K": 1.52, "600 K": 1.57}}, "dielectric_response": {"method": "Perturbation theory in r²SCAN+rVV10 by our DFT code, on a shifted 2×2×2 mesh, with the ions' part from the harmonic modes at Γ. One soft mode can dominate that part in a cell.", "known_error": "These weren't themselves checked against measurements. In 356 oxide cells both constants were a median 2% above those of a method in VASP, whose static constant erred by about 25% against measured oxides. That one was 1.6 to 1.8 times too high for five of nine films with much La or Zr, and only 0.4 to 0.6 of the four highest measured constants, those of Nb₂O₅, SrTa₂O₆, LaLuO₃ and a bismuth borate.", "electronic_dielectric_constant": 3.44, "static_dielectric_constant": 11.8, "mean_born_charges_e": {"Al": 2.97, "Nb": 5.33, "O": -2.03}}, "run_times": ["r²SCAN+rVV10 relaxation, perturbation theory with a field and Allen–Feldman sums in our DFT code (103 atoms): 424 s on 16 vCPUs (AMD EPYC)."]}